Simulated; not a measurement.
{"formula": "Sc6WO12", "space_group": "R-3", "property": "a calculation that gave no result", "of": {"calculation": "a search for hops corrected by DFT", "settings": {"ion": "Sc", "by": "interstitial", "directions": 1}}, "method": {"name": "a search for hops corrected by DFT, for the crystal as relaxed in r²SCAN", "program": "UPET 0.3.1, and the DFT code"}, "notes": ["The remaining notes are on the crystal's structure and ground state.", "In a wide-gap oxide of Ti, V, Nb, Ta, Mo or W, the gap in r²SCAN is typically 0 to 15% below the measured edge of absorption, by our tests."], "caution": "Some of these results are doubtful; see the notes after them.", "structure": {"cell": {"a": 9.242, "c": 8.728}, "sites": [["Sc", "18f", 0.0331, 0.2498, 0.639], ["W", "3a", 0, 0, 0], ["O", "18f", 0.0243, 0.1848, 0.8796], ["O", "18f", 0.0242, 0.2169, 0.3945]], "relaxed_in": "r²SCAN", "starting_structure": "a calculated one from the Materials Cloud three-dimensional crystals database, as copied in the data set Massive Atomic Diversity"}, "ground_state": {"method": "r²SCAN", "program": "dft", "energy_above_hull_meV_per_atom": 0, "magnetic_order": "none"}, "notes_on_the_results": {"notes": ["No barrier is given for interstitial Sc, since DFT didn't settle the saddle in 10 steps from the learned potential's structure. The search ran in the learned potential PET-OMat, in a supercell of 57 atoms that repeats every 8.7 Å, with the crystal's lattice held. The interstitial is made by adding Sc³⁺, against a uniform background charge. A real interstitial may take a lower charge than that. As the potential relaxes it in this supercell, without DFT, the interstitial can rest in several forms. Form A is at (0.00, 0.00, 0.50), with 6 O at 2.03 Å and 6 Sc at 2.81 Å. Form B, which is 0.57 eV higher, is at (0.00, 0.00, 0.26), with 6 O at 2.03 to 2.12 Å and 1 W at 2.62 Å. Form C, which is 1.42 eV higher, is at (0.43, 0.12, 0.50), with 5 O at 1.98 to 2.10 Å, 2 more O at 2.40 to 2.44 Å and 1 W at 2.74 Å. In r²SCAN, form A is the lowest, and form B is 0.39 eV higher and form C is 1.38 eV higher. Energies are counted from the interstitial's lowest form, and the potential's values, in the same supercell, are in brackets. Those, and the lengths of the hops, come from structures that the potential relaxed and DFT didn't. The interstitial's hops calculated in r²SCAN are one from form B to form C, in which 2 atoms move together, by 2.34 and 2.12 Å, with its saddle at 2.12 eV (2.04); one from form A to form C, in which 2 atoms move together, by 2.48 and 2.35 Å, at 2.55 eV (2.61). DFT's steps broke off before they had settled the saddle at 2.12 eV, so that energy is only the last step's, and is no result. The potential's own energies, on structures that it relaxed and DFT didn't, give 2.61 eV in this supercell. Taken as they stand, DFT's give a path in the ab plane at 2.55 eV. That figure comes from a run that broke down, so it is no result. Within one search, any second potential only recalculates the energies, with no atom moved, and its figures aren't given here.", "In hindsight, the atoms don't move in step in the hop whose moves are 2.34 and 2.12 Å, though they're said to move together. At the top of its path, at least one of them has under a third of the fastest one's pace, for the length of its move."]}, "run_times": {"this_calculation": ["The learned potential PET-MAD, relaxations and nudged elastic bands for an interstitial's hops (58 atoms, at least 11 paths, minima and saddles relaxed again with 172 atoms): 1.7 h on 16 vCPUs (Intel Xeon).", "The learned potential PET-OMat, relaxations and nudged elastic bands for an interstitial's hops (58 atoms, at least 17 paths, minima and saddles relaxed again with 172 atoms): 68 min on 16 vCPUs (Intel Xeon).", "The learned potential PET-OMat, finite-difference Hessian to precondition DFT's steps, 5 runs (58 atoms): 37 to 39 s each on 4 vCPUs (AMD EPYC), summing to 3.1 min.", "r²SCAN single point, 35 runs (58 atoms, 1 k-point, charged cell): 11 to 14 s each on 4 vCPUs (AMD EPYC), summing to 7.3 min.", "Together these used 47 vCPU-hours."]}}